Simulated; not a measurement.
{"formula": "Mg7SiN6", "space_group": "Ibam", "property": "Seebeck coefficient against doping and temperature", "of": {"carriers": "electrons"}, "method": {"name": "Boltzmann equation at a constant relaxation time, on HSE06's bands with spin–orbit coupling, as our own script fitted them to its levels and r²SCAN's", "program": "The DFT code and BoltzTraP2 26.3.1", "known_error": "In our only tests with gaps over 1 eV in r²SCAN, on three oxides and TiCoSb, whose gaps reach 2.2 eV, it fell short of all 14 measured coefficients, typically by a third."}, "notes": ["BoltzTraP2 interpolated the bands from 113 k-points that symmetry leaves distinct, and misses further points near the edges by about 3 meV.", "Each mass is that of one parabolic band with as many electrons and the same conductivity or Seebeck coefficient.", "The values without an axis are for grains of all orientations side by side.", "While one sign of carrier conducts, the coefficient depends on how the relaxation time changes with energy, and not on its length. The second set of values has scattering in proportion to the density of states, which in doped crystals missed measurements by more, nearly always falling short, and sometimes had the wrong sign.", "The highest power factor is sought among the dopings of 10¹⁷ to 10²¹ per cm³ that give the coefficient the carriers' own sign, and leave the Fermi level within 0.5 eV of the gap.", "Doping only moves the Fermi level in the static crystal's bands, which is crude at 10²¹ per cm³. Phonon drag and polarons are left out, and whether the crystal can be so doped or so heated isn't calculated.", "The remaining notes are on the crystal's structure and ground state.", "The gap in r²SCAN is typically 20 to 30% too narrow, by our tests."], "caution": "Some of these results are doubtful; see the notes after them.", "values": {"net_doping_per_cm3": [1e+18, 1e+19, 1e+20, 1e+21], "seebeck_coefficient_microvolt_per_K": {"300 K": [-330, -149, -41, null], "600 K": [-421, -230, -80, null], "900 K": [-476, -282, -115, null]}, "seebeck_coefficient_with_scattering_by_density_of_states_microvolt_per_K": {"300 K": [-280, -109, -21, null], "600 K": [-369, -180, -44, null], "900 K": [-420, -228, -68, null]}, "seebeck_coefficient_by_axis_microvolt_per_K": {"a": {"300 K": [-330, -149, -40, null], "600 K": [-420, -228, -79, null], "900 K": [-474, -280, -112, null]}, "b": {"300 K": [-330, -149, -41, null], "600 K": [-421, -230, -80, null], "900 K": [-476, -281, -114, null]}, "c": {"300 K": [-331, -150, -42, null], "600 K": [-422, -231, -82, null], "900 K": [-478, -283, -117, null]}}, "conductivity_over_relaxation_time_1e18_per_ohm_m_s": {"300 K": [0.098, 0.96, 8.3, null], "600 K": [0.093, 0.91, 8.1, null], "900 K": [0.088, 0.87, 7.9, null]}, "conductivity_over_relaxation_time_by_axis_1e18_per_ohm_m_s": {"a": {"300 K": [0.093, 0.91, 7.8, null], "600 K": [0.088, 0.87, 7.6, null], "900 K": [0.083, 0.82, 7.3, null]}, "b": {"300 K": [0.092, 0.9, 7.8, null], "600 K": [0.087, 0.86, 7.7, null], "900 K": [0.083, 0.82, 7.4, null]}, "c": {"300 K": [0.11, 1.1, 9.3, null], "600 K": [0.1, 1.0, 9.2, null], "900 K": [0.098, 0.97, 8.9, null]}}, "fermi_level_above_the_conduction_band_bottom_eV": {"300 K": [-0.03, 0.05, 0.25, null], "600 K": [-0.12, 0.01, 0.24, null], "900 K": [-0.24, -0.05, 0.23, null]}, "conductivity_mass_in_electron_masses": {"300 K": [0.29, 0.29, 0.34, null], "600 K": [0.3, 0.31, 0.35, null], "900 K": [0.32, 0.32, 0.36, null]}, "seebeck_mass_in_electron_masses": {"300 K": [0.28, 0.28, 0.3, null], "600 K": [0.28, 0.29, 0.3, null], "900 K": [0.29, 0.29, 0.31, null]}, "highest_power_factor_over_relaxation_time_1e10_W_per_m_K2_s": {"300 K": 2.1, "600 K": 5.9, "900 K": 11}, "doping_at_that_power_factor_per_cm3": {"300 K": 1e+19, "600 K": 4e+19, "900 K": 7e+19}, "seebeck_coefficient_at_that_power_factor_microvolt_per_K": {"300 K": -134, "600 K": -135, "900 K": -136}, "gap_of_these_bands_eV": 2.8}, "structure": {"cell": {"a": 5.448, "b": 10.198, "c": 11.398}, "sites": [["Mg", "4a", 0, 0, 0.25], ["Mg", "8j", 0.2174, 0.0427, 0], ["Mg", "16k", 0.1057, 0.2712, 0.1202], ["Si", "4b", 0.5, 0, 0.25], ["N", "8j", 0.1291, 0.8449, 0], ["N", "16k", 0.1938, 0.3945, 0.3279]], "relaxed_in": "r²SCAN", "starting_structure": "a calculated one from the Alexandria database"}, "ground_state": {"method": "r²SCAN", "program": "dft", "energy_above_hull_meV_per_atom": 83, "magnetic_order": "none"}, "notes_on_the_results": {"notes": ["The bands are r²SCAN's, corrected by a fit to HSE06's own levels at 38 k-points. Near the edges the fit misses a point that is left out of it by about 4 meV, on average.", "The bands have a gap of 2.80 eV, against a gap of 2.23 eV in r²SCAN with spin–orbit coupling.", "Within 0.3 eV of their bottom, the conduction bands have minima at Γ (one valley).", "A null Seebeck coefficient at one doping is where the Fermi level would lie over 0.5 eV beyond the gap, which wasn't calculated."]}, "run_times": {"this_property": ["r²SCAN+SOC single point with band energies, 5 runs (28 atoms, 45 k-points): from 16 s (bands at 8 k-points) to 37 s (bands at 46 k-points) on 16 vCPUs (AMD EPYC), summing to 2.4 min.", "Gaussian-process model of a hybrid's correction to the bands, 3 runs: 1 s each on 4 vCPUs (AMD EPYC), summing to 3 s.", "HSE06+SOC single point with band energies, 5 runs (28 atoms, 3×3×3 k-mesh, bands at 6 k-points, light settings): 77 s to 2.0 min each on 32 vCPUs (AMD EPYC), summing to 7.6 min.", "BoltzTraP2, band interpolation and Boltzmann transport (28 atoms, 13 bands, 113 irreducible k-points): 3 s on 4 vCPUs (AMD EPYC).", "BoltzTraP2, band interpolation and search for valleys (28 atoms, 13 bands, 113 irreducible k-points): 2 s on 4 vCPUs (AMD EPYC).", "Together these used 4.7 vCPU-hours."]}}